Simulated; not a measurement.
{"formula": "LiMoS2", "space_group": "P-1", "property": "Seebeck coefficient against doping and temperature", "of": {"carriers": "holes"}, "method": {"name": "Boltzmann equation at a constant relaxation time, on HSE06's bands with spin–orbit coupling, as our own script fitted them to its levels and r²SCAN's", "program": "The DFT code and BoltzTraP2 26.3.1", "known_error": "In our only tests with gaps over 1 eV in r²SCAN, on three oxides and TiCoSb, whose gaps reach 2.2 eV, it fell short of all 14 measured coefficients, typically by a third."}, "notes": ["BoltzTraP2 interpolated the bands from 478 k-points that symmetry leaves distinct, and misses further points near the edges by about 1 meV.", "Each mass is that of one parabolic band with as many holes and the same conductivity or Seebeck coefficient.", "The values without an axis are for grains of all orientations side by side. In so low a symmetry the axes are the conductivity's principal ones, which are found anew at each doping and temperature.", "While one sign of carrier conducts, the coefficient depends on how the relaxation time changes with energy, and not on its length. The second set of values has scattering in proportion to the density of states, which in doped crystals missed measurements by more, nearly always falling short, and sometimes had the wrong sign.", "Doping only moves the Fermi level in the static crystal's bands, which is crude at 10²¹ per cm³. Phonon drag and polarons are left out, and whether the crystal can be so doped or so heated isn't calculated.", "The remaining notes are on the crystal's structure and ground state.", "The gap in r²SCAN is typically 20 to 30% too narrow, by our tests."], "caution": "Some of these results are doubtful; see the notes after them.", "values": {"net_doping_per_cm3": [1e+18, 1e+19, 1e+20, 1e+21], "seebeck_coefficient_microvolt_per_K": {"300 K": [719, 521, 325, 139], "600 K": [782, 584, 386, 188], "900 K": [805, 616, 417, 219]}, "seebeck_coefficient_with_scattering_by_density_of_states_microvolt_per_K": {"300 K": [662, 464, 275, 132], "600 K": [767, 568, 372, 182], "900 K": [788, 606, 408, 212]}, "seebeck_coefficient_by_axis_microvolt_per_K": {"best conducting": {"300 K": [733, 535, 340, 154], "600 K": [792, 593, 395, 194], "900 K": [808, 616, 418, 216]}, "second": {"300 K": [704, 505, 306, 103], "600 K": [743, 544, 346, 144], "900 K": [764, 580, 382, 187]}, "third": {"300 K": [638, 440, 246, 79], "600 K": [796, 598, 404, 247], "900 K": [868, 700, 504, 315]}}, "conductivity_over_relaxation_time_1e18_per_ohm_m_s": {"300 K": [0.0066, 0.066, 0.65, 6.2], "600 K": [0.0059, 0.059, 0.59, 5.7], "900 K": [0.0054, 0.054, 0.54, 5.2]}, "conductivity_over_relaxation_time_by_axis_1e18_per_ohm_m_s": {"best conducting": {"300 K": [0.013, 0.13, 1.3, 14], "600 K": [0.013, 0.13, 1.3, 13], "900 K": [0.013, 0.13, 1.2, 12]}, "second": {"300 K": [0.0049, 0.049, 0.49, 4.1], "600 K": [0.0035, 0.035, 0.34, 2.9], "900 K": [0.0027, 0.026, 0.26, 2.3]}, "third": {"300 K": [0.0015, 0.015, 0.13, 0.72], "600 K": [0.00091, 0.0091, 0.089, 0.8], "900 K": [0.0011, 0.011, 0.11, 1.1]}}, "undoped_seebeck_coefficient_microvolt_per_K": {"900 K": -445}, "undoped_seebeck_coefficient_with_scattering_by_density_of_states_microvolt_per_K": {"900 K": -627}, "undoped_seebeck_coefficient_by_axis_microvolt_per_K": {"best conducting": {"900 K": -376}, "second": {"900 K": -594}, "third": {"900 K": -479}}, "undoped_conductivity_over_relaxation_time_1e18_per_ohm_m_s": {"900 K": 0.00079}, "undoped_conductivity_over_relaxation_time_by_axis_1e18_per_ohm_m_s": {"best conducting": {"900 K": 0.0015}, "second": {"900 K": 0.00064}, "third": {"900 K": 0.00024}}, "undoped_carriers_of_each_sign_per_cm3": {"900 K": 4e+16}, "fermi_level_below_the_valence_band_top_eV": {"300 K": [-0.15, -0.09, -0.03, 0.05], "600 K": [-0.35, -0.24, -0.12, 0.02], "900 K": [-0.57, -0.4, -0.22, -0.02]}, "conductivity_mass_in_electron_masses": {"300 K": [4.3, 4.3, 4.3, 4.6], "600 K": [4.8, 4.8, 4.8, 5.0], "900 K": [5.2, 5.2, 5.2, 5.4]}, "seebeck_mass_in_electron_masses": {"300 K": [5.7, 5.7, 5.8, 5.5], "600 K": [4.7, 4.7, 4.7, 4.3], "900 K": [4.0, 4.0, 4.0, 3.8]}, "highest_power_factor_over_relaxation_time_1e10_W_per_m_K2_s": {"300 K": 12, "600 K": 20, "900 K": 25}, "doping_at_that_power_factor_per_cm3": {"300 K": 7e+20, "600 K": 1e+21, "900 K": 1e+21}, "seebeck_coefficient_at_that_power_factor_microvolt_per_K": {"300 K": 164, "600 K": 188, "900 K": 219}, "gap_of_these_bands_eV": 1.59}, "structure": {"cell": {"a": 6.261, "b": 6.646, "c": 6.774, "alpha": 61.05, "beta": 89.86, "gamma": 89.76}, "sites": [["Li", "2i", 0.0093, 0.4816, 0.2904], ["Li", "2i", 0.0209, 0.9903, 0.2596], ["Mo", "2i", 0.4965, 0.942, 0.808], ["Mo", "2i", 0.4999, 0.508, 0.7911], ["S", "2i", 0.2272, 0.6558, 0.931], ["S", "2i", 0.2545, 0.1817, 0.8958], ["S", "2i", 0.2804, 0.1535, 0.4294], ["S", "2i", 0.3, 0.678, 0.4091]], "relaxed_in": "r²SCAN", "starting_structure": "a calculated one from the Materials Project"}, "ground_state": {"method": "r²SCAN", "program": "dft", "energy_above_hull_meV_per_atom": 12, "magnetic_order": "none"}, "notes_on_the_results": {"notes": ["The bands are r²SCAN's, corrected by a fit to HSE06's own levels at 44 k-points. Near the edges the fit misses a point that is left out of it by about 8 meV, on average.", "The bands have a gap of 1.59 eV, against a gap of 1.16 eV in r²SCAN with spin–orbit coupling.", "Within 0.3 eV of their top, the valence bands have maxima at the zone-boundary point k = (0.5, 0, 0) (one valley), at the zone-boundary point k = (0.5, 0, 0) (one valley, 0.18 eV lower) and at a point near k = (−0.47, 0.01, 0.23) (2 valleys, 0.30 eV lower). Here k is in the reciprocal axes of the conventional cell. Valleys with a barrier of under 15 meV between them count as one.", "At 900 K and light doping, the undoped crystal's own electrons and holes shrink the second set's values, which then hang on the gap.", "The undoped values hang on the gap, and the coefficient above all on the assumption that electrons and holes have the same relaxation time. At 900 K they hold only for a perfect crystal, since a real one's defects can outnumber so few carriers. At 900 K the coefficient can be tens of μV/K off, since the sums count no state over 18 kT from the Fermi level. At 300 and 600 K the gap is too wide for the sums to give them.", "The highest power factor is sought among the dopings of 10¹⁷ to 10²¹ per cm³ that give the coefficient the carriers' own sign, and leave the Fermi level within 0.5 eV of the gap. At 600 and 900 K it is still rising at one of those limits."]}, "run_times": {"this_property": ["r²SCAN+SOC single point with band energies, 8 runs (16 atoms, 48 k-points): from 16 s (bands at 14 k-points) to 42 s (bands at 102 k-points) on 16 vCPUs (AMD EPYC), summing to 4.2 min.", "Gaussian-process model of a hybrid's correction to the bands, 3 runs: 2 to 4 s each on 4 vCPUs (Intel Xeon), summing to 9 s.", "HSE06+SOC single point with band energies, 2 runs (16 atoms, 3×3×3 k-mesh, light settings): 1.8 min (bands at 12 k-points) and 2.5 min (bands at 18 k-points) on 16 vCPUs (AMD EPYC).", "BoltzTraP2, band interpolation and Boltzmann transport (16 atoms, 13 bands, 478 irreducible k-points): 12 s on 4 vCPUs (Intel Xeon).", "BoltzTraP2, band interpolation and search for valleys (16 atoms, 13 bands, 478 irreducible k-points): 7 s on 4 vCPUs (Intel Xeon).", "Together these used 2.3 vCPU-hours."]}}